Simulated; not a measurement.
{"formula": "HfSnF6", "space_group": "Fm-3m", "property": "effective masses", "method": {"name": "r²SCAN without spin–orbit coupling or phonons, as the bare bands' conductivity masses, averaged over each edge's carriers at 300 K", "program": "The DFT code and BoltzTraP2 26.3.1", "known_error": "In our tests against HSE06 with spin–orbit coupling, r²SCAN's mean masses were 8% off for the electrons of 12 semiconductors and 13% off for the holes of nine, which were mostly too light."}, "notes": ["The distance to the next band is the least at one k-point, among the states within 0.1 eV of the edge.", "Spin–orbit coupling on its heavy atoms can change the masses markedly.", "The remaining notes are on the crystal's structure and ground state.", "The gap of a halide in r²SCAN is typically 25 to 35% too narrow, by our tests.", "With spin–orbit coupling a gap in r²SCAN is usually too narrow, so it needn't be nearer the real one than the gap without."], "caution": "The crystal's structure or ground state is in some doubt; see the notes after the results.", "values": {"electron_mass_mₑ": 0.9, "electron_density_of_states_mass_mₑ": 2.2, "effective_density_of_conduction_states_at_300_K_per_cm3": 7.9e+19, "conduction_bottom_at": "L", "distance_to_the_next_conduction_band_eV": 0.58, "hole_mass_mₑ": 0.81, "hole_density_of_states_mass_mₑ": 1.9, "effective_density_of_valence_states_at_300_K_per_cm3": 6.8e+19, "valence_top_at": "L", "distance_to_the_next_valence_band_eV": 2.88}, "structure": {"cell": {"a": 8.804}, "sites": [["Hf", "4a", 0, 0, 0], ["Sn", "4b", 0.5, 0.5, 0.5], ["F", "24e", 0.2277, 0, 0]], "relaxed_in": "r²SCAN", "starting_structure": "a calculated one, made by putting other elements into a structure from the Materials Project or the Crystallography Open Database and relaxing it with the learned potential PET-OMat"}, "ground_state": {"method": "r²SCAN", "program": "dft", "energy_above_hull_meV_per_atom": 75, "magnetic_order": "none"}, "notes_on_the_results": {"notes": ["The remaining notes are on the crystal's structure and ground state.", "The crystal lies 75 meV per atom above another structure of this formula, one built by analogy with a form of ZrSnF₆, in space group P2/c."]}, "run_times": {"this_property": ["r²SCAN single point with band energies, 3 runs (8 atoms, 4×4×4 k-mesh): from 6 s (bands at 20 k-points) to 10 s (bands at 86 k-points) on 4 vCPUs, summing to 25 s.", "r²SCAN single point with band energies, 2 runs (8 atoms, 4×4×4 k-mesh, bands at 320 k-points): 7 to 9 s each on 16 vCPUs (AMD EPYC).", "BoltzTraP2, band interpolation and Boltzmann transport (8 atoms, 2 bands, 165 irreducible k-points): 4 s on 4 vCPUs (AMD EPYC).", "Together these used 6.2 vCPU-minutes."]}}